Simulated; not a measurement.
{"formula": "ZnAlBS4", "space_group": "I-4", "property": "lattice thermal conductivity", "of": {"temperature_K": 600}, "method": {"name": "the phonons' Boltzmann equation with three-phonon, four-phonon and isotope scattering, and wave-like tunnelling between branches, on forces from r²SCAN", "program": "The DFT code, phono3py 4.13 and FourPhonon 1.3, with our own scripts for the force constants", "known_error": "In our test of r²SCAN near 300 K on 44 crystals that are bonded in three dimensions, it lay typically 13% above single crystals' measured values and 50% above polycrystals', and one in ten was off by a factor of 2."}, "notes": ["The crystal is taken as perfectly ordered, and any mixing of its elements on one kind of site, as in a solid solution, would usually lower the conductivity, and greatly if their masses differ widely.", "The conductivity is a mean over directions, for the perfect lattice as it is at 0 K, whether or not that survives to this temperature.", "The force constants were fitted to the forces in 206 randomly displaced supercells, with Born charges found by perturbation theory with r²SCAN.", "The strongest bonds set the cubic forces' share, which says little of a loosely held atom.", "The carriers' medians are weighted by the heat that each mode carries, and that of the free path needn't be the product of the other two. These medians follow whichever modes still carry the heat, so more scattering can raise them.", "Branches are counted from the lowest at each wavevector.", "The phonons' mesh has 1,694 wavevectors, and a listed mode's share of the heat is that of all its equivalent wavevectors together. The modes nearest Γ also stand for the longer waves that the mesh misses, so their shares, and those of the lowest frequencies, depend on the mesh.", "Tunnelling between branches is in the conductivity, and is left out of the shares of the heat and of the medians.", "Wavevectors q are in the reciprocal axes of the conventional cell.", "The remaining notes are on the crystal's structure and ground state.", "The gap in r²SCAN is typically 20 to 30% too narrow, by our tests."], "structure": {"cell": {"a": 5.352, "c": 9.155}, "sites": [["Zn", "2a", 0, 0, 0], ["Al", "2b", 0, 0, 0.5], ["B", "2c", 0, 0.5, 0.25], ["S", "8g", 0.213, 0.2765, 0.36]], "relaxed_in": "r²SCAN", "starting_structure": "a calculated one, made by putting other elements into a structure from the Materials Project or the Crystallography Open Database and relaxing it with the learned potential PET-OMat"}, "values": {"conductivity_W_per_m_K": 6.5, "conductivity_by_axis_W_per_m_K": {"a": 6.0, "b": 6.0, "c": 7.3}, "isotopically_pure_conductivity_W_per_m_K": 6.5, "conductivity_in_100_nm_grains_W_per_m_K": 3.4, "conductivity_by_axis_within_one_100_nm_grain_W_per_m_K": {"a": 3.1, "b": 3.1, "c": 3.8}, "frequency_below_which_heat_is_carried_in_100_nm_grains_cm-1": {"50%": 69, "90%": 142}, "percent_of_heat_by_the_lowest_three_branches_in_100_nm_grains": 88, "lattice_thermal_diffusivity_mm2_per_s": 3.1, "isochoric_heat_capacity_MJ_per_m3_K": 2.08, "heat_carriers": {"median_free_path_nm": 89, "median_speed_km_per_s": 3.5, "median_lifetime_ps": 24, "percent_of_heat_capacity_that_carries_half_the_heat": 0.39}, "frequency_below_which_heat_is_carried_cm-1": {"50%": 48, "90%": 95}, "percent_of_heat_by_frequency_cm-1": {"0 to 20": 3, "20 to 40": 37, "40 to 60": 23, "60 to 80": 17, "80 to 100": 12, "100 to 120": 2, "120 to 140": 1, "140 to 160": 1, "over 160": 4}, "percent_of_heat_by_branch": {"1": 41, "2": 30, "3": 23, "4": 1, "5": 1, "6": 2, "7 to 21": 3}, "modes_that_carry_the_most_heat": [{"branch": 3, "at": "q = (1/11, 0, 0)", "equivalent_wavevectors": 4, "frequency_cm-1": 34, "speed_km_per_s": 5.8, "lifetime_ps": 58, "percent_of_heat": 4.5}, {"branch": 2, "at": "q = (1/11, 0, 0)", "equivalent_wavevectors": 4, "frequency_cm-1": 24, "speed_km_per_s": 4.1, "lifetime_ps": 100, "percent_of_heat": 3.9}, {"branch": 3, "at": "q = (1/11, 0, 1/7)", "equivalent_wavevectors": 8, "frequency_cm-1": 51, "speed_km_per_s": 6.3, "lifetime_ps": 24, "percent_of_heat": 3.6}, {"branch": 1, "at": "q = (1/11, 0, 1/7)", "equivalent_wavevectors": 8, "frequency_cm-1": 21, "speed_km_per_s": 2.7, "lifetime_ps": 130, "percent_of_heat": 3.5}, {"branch": 3, "at": "q = (0, 0, 1/7)", "equivalent_wavevectors": 2, "frequency_cm-1": 31, "speed_km_per_s": 5.8, "lifetime_ps": 97, "percent_of_heat": 3.3}, {"branch": 2, "at": "q = (1/11, 0, 1/7)", "equivalent_wavevectors": 8, "frequency_cm-1": 31, "speed_km_per_s": 4.0, "lifetime_ps": 48, "percent_of_heat": 2.9}, {"branch": 1, "at": "q = (1/11, 1/11, 1/7)", "equivalent_wavevectors": 8, "frequency_cm-1": 28, "speed_km_per_s": 3.4, "lifetime_ps": 74, "percent_of_heat": 2.9}, {"branch": 1, "at": "q = (1/11, 0, 0)", "equivalent_wavevectors": 4, "frequency_cm-1": 20, "speed_km_per_s": 3.5, "lifetime_ps": 98, "percent_of_heat": 2.7}], "heat_capacity_weighted_anharmonic_linewidth_percent_of_frequency": 2.4, "cubic_forces_at_classical_thermal_displacements_percent_of_harmonic": 21, "four_phonon_percent_of_heat_carrying_phonons_scattering": 10, "tunnelling_percent_of_conductivity": 3}, "ground_state": {"method": "r²SCAN", "program": "dft", "energy_above_hull_meV_per_atom": 28, "magnetic_order": "none"}, "notes_on_the_results": {"notes": ["The conductivity would be 11% higher without four-phonon scattering, and 1% lower in the relaxation-time approximation.", "Our own correction for the longest sound waves, which phono3py's mesh samples poorly, gives 15% of the conductivity.", "The grains' walls are taken to scatter every phonon. The conductivity in grains includes 0.17 W/(m K) of tunnelling, which was calculated again with the walls' scattering added to the modes' widths. The values by axis within one grain include tunnelling.", "By the fitted force constants, the lowest optical mode at Γ is 126 cm⁻¹, with 60% of its kinetic energy on S and 35% on Zn; and the lowest mode of the waves that double the cell, at q = (1/2, 0, 1/2), is 76 cm⁻¹, with 45% of its kinetic energy on Zn and 43% on S. A mode can be low because its atoms are heavy, so these shares needn't show which atom is held most loosely.", "A separate calculation of its harmonic spectrum, by frozen waves, found no imaginary mode at its own wavevectors."]}, "run_times": {"this_property": ["Drawing of randomly displaced supercells: 1 s on 4 vCPUs (AMD EPYC).", "r²SCAN single point, 208 runs: from 7 s (21 atoms, 12 k-points) to 26 s (35 atoms, 12 k-points) on 4 vCPUs, summing to 48 min.", "r²SCAN single point, 2 runs (35 atoms, 24 k-points): 9 to 12 s each on 16 vCPUs (AMD EPYC).", "r²SCAN DFPT permittivity and Born charges with their ground state (7 atoms, 75 k-points, further k-points of its own for the field's response): 15 s on 4 vCPUs (AMD EPYC).", "phono3py and FourPhonon, phonon Boltzmann transport with three-phonon scattering and randomly sampled four-phonon processes, after a fit of force constants to given forces (7 atoms, 1,694 three-phonon q-points): 5.5 min on 16 vCPUs (AMD EPYC).", "Together these used 4.8 vCPU-hours."]}}